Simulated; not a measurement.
{"conductor": "Mo (bcc)", "boundary": "Σ7 (321)[-111] symmetric tilt boundary", "disorientation_deg": 38.2, "guest": "Zn", "series": ["The resistance that guests add to the Σ7 (321)[-111] symmetric tilt boundary of Mo (bcc)", "The resistance that Zn adds to conductors' grain boundaries"], "method": "Landauer transmission at zero bias between two semi-infinite perfect crystals, from plane-wave PAW DFT in our DFT code, in r²SCAN, PBEsol and LAK (the meta-GGA of Lebeda, Aschebrock and Kümmel), all on one structure. The junction's potential comes from a slab of 59 atoms, with about 15 Å or more of each crystal, k-points that span 38 Å or more, a Gaussian smearing of 0.1 eV and no search for lower electronic states. Each crystal's potential comes from a bulk run of its own. The plane waves fade out smoothly around 450 eV in r²SCAN, 300 eV in PBEsol and 570 eV in LAK. The conductance per area, G, is averaged over the electrons' energies at 300 K, with the atoms at rest, and is summed over 1,421 inequivalent k-points in r²SCAN, which the program refined. With G₁ and G₂ the perfect crystals' ballistic conductances, the specific resistance is 1/G − (1/G₁ + 1/G₂)/2, a formula that takes the arriving electrons' directions to be randomised. 1 fΩ m² is 10⁻¹⁵ Ω m². Those sizes and methods are of the cell with 5.38 guests per nm². The clean boundary has the same cutoffs, in its own repeat.", "structure_found_by": "The clean boundary is flat, ordered and at 0 K. 2,444 trials on interatomic potentials, ranked by the learned potential PET-MAD, proposed its forms. r²SCAN relaxed the best in a periodic bicrystal, whose boundaries are about 13 Å apart, and this is the lowest that ended soundly, or the simplest that ties with it. It was then set between two perfect crystals at r²SCAN's lattice, which were held at the offset of that bicrystal's grains, and r²SCAN relaxed the 20 Å between them again, in a slab with about 7 Å or more of each. At 1.08 guests per nm², a learned potential proposed the guest's sites, r²SCAN relaxed 7 of them, and the lowest sound one was taken. Each denser cell starts from that site in a smaller repeat, with no new search, so it needn't be the lowest form at its coverage, and whether it would form wasn't calculated. Every cell was relaxed as a bicrystal with guests at one of its two boundaries, whose grains could part and slide, and then between perfect crystals as the clean one was. The guests are an ordered array, and not a random one. The dilute guest had no moment over 0.1 μB, so no cell has spin.", "tests": "On 15 ordered grain boundaries in 11 conductors, 25 Å of each crystal in the slab changed the resistance by at most 0.5%. Relaxing a region about 10 Å thicker around each of those boundaries changed its resistance by at most 2%. As a second code, SIESTA with TBtrans repeated 200 of our smaller ordered boundaries in PBEsol, on the same structures and by the same formula. Of those, 95 had a guest, and 183 were drawn at random. It gave no result on 2 more. Our DFT code's whole resistance differed from SIESTA's by a median 1.3%, and by at most 20%. In seven null tests, in which the guest was the host's own atom in a shaken supercell, the resistance came within 1.5% of the clean boundary's, and our margin for a real change is twice that. Without the refined run, what the guests add in the main method moved by a median 0.2% of the clean boundary's resistance, and by at most 3%, in 51 cells of 19 cases. A null test at copper's coherent twin was then 3.6% off, so without that run the margin is 7% at a boundary that reflects under a tenth.", "lab_check": "We found no usable measurement of what a known amount of an impurity adds to a boundary's resistance. On elemental metals' clean boundaries this method missed its lab check, as in earlier studies, since real polycrystals resisted up to several times as much.", "the_dilute_site": {"about": "In r²SCAN, PBEsol and RPBE, on r²SCAN's structures, scaled to each method's lattice, at a fixed length and at 0 K. A negative energy favours the boundary over the guest's lowest site in the bulk. In 20 tests, twice the area moved such an energy by about 0.04 eV on average (3 to 6% of the mean size), and by 0.2 eV at most. The lab check above isn't of these energies.", "sort": "in place of Mo", "distance_from_the_boundary's_plane_A": 0.57, "segregation_energy_eV": {"r²SCAN": -0.7, "PBEsol": -0.63, "RPBE": -0.56}}, "by_coverage": [{"guests_per_nm2": 1.08, "guests'_spacing_along_their_rows_and_between_those_A": [9.3, 9.9], "doubts": ["Some of these results are doubtful; see the notes after them."], "results": {"r²SCAN": {"specific_resistance_fOhm_m2": 0.862, "conductance_per_fOhm_m2": 0.5878, "perfect_crystal's_ballistic_conductance_per_fOhm_m2": 1.19, "percent_of_channels_reflected": 50.7, "program's_estimate_of_the_k_sum's_error_in_the_conductance_percent": 0.8}, "PBEsol": {"specific_resistance_fOhm_m2": 0.83, "conductance_per_fOhm_m2": 0.6092, "perfect_crystal's_ballistic_conductance_per_fOhm_m2": 1.23, "percent_of_channels_reflected": 50.6, "program's_estimate_of_the_k_sum's_error_in_the_conductance_percent": 0.8}, "LAK": {"specific_resistance_fOhm_m2": 0.907, "conductance_per_fOhm_m2": 0.562, "perfect_crystal's_ballistic_conductance_per_fOhm_m2": 1.15, "percent_of_channels_reflected": 51.0, "program's_estimate_of_the_k_sum's_error_in_the_conductance_percent": 0.8}}, "clean_boundary's_specific_resistance_fOhm_m2": {"r²SCAN": 0.767, "PBEsol": 0.738, "LAK": 0.802}, "added_resistance_fOhm_m2": {"r²SCAN": 0.096, "PBEsol": 0.092, "LAK": 0.105}, "added_as_percent_of_the_clean": {"r²SCAN": 12, "PBEsol": 12, "LAK": 13}, "agreement": "All 3 methods with a value have it raise the resistance, by 12% to 13%.", "in_r²SCAN": {"guest's_neighbours_within_1.25_times_its_shortest_bonds_A": {"Mo": [2.54, 2.56, 2.66, 2.7, 2.72, 2.73, 2.75, 2.87, 2.92, 3.02, 3.02, 3.09]}, "widening_over_the_clean_boundary_A": -0.04, "grains'_slide_from_the_start_A": 0.18, "largest_change_in_a_distance_under_3.5_A_from_the_start_A": 0.16, "guest's_Bader_charge_e": -0.36}, "notes_on_the_results": {"doubts": ["In r²SCAN and PBEsol and LAK this cell or the clean one lacks the second, refined self-consistent run, so their difference is less sure.", "In the transmission's longer slab r²SCAN leaves a force of 0.12 eV/Å on a relaxed atom."]}}, {"guests_per_nm2": 2.69, "guests'_spacing_along_their_rows_and_between_those_A": [5.5, 6.8], "doubts": ["Some of these results are doubtful; see the notes after them."], "results": {"r²SCAN": {"specific_resistance_fOhm_m2": 1.03, "conductance_per_fOhm_m2": 0.5339, "perfect_crystal's_ballistic_conductance_per_fOhm_m2": 1.19, "percent_of_channels_reflected": 55.1, "program's_estimate_of_the_k_sum's_error_in_the_conductance_percent": 0.8}, "PBEsol": {"specific_resistance_fOhm_m2": 0.981, "conductance_per_fOhm_m2": 0.5579, "perfect_crystal's_ballistic_conductance_per_fOhm_m2": 1.23, "percent_of_channels_reflected": 54.7, "program's_estimate_of_the_k_sum's_error_in_the_conductance_percent": 0.8}, "LAK": {"specific_resistance_fOhm_m2": 1.1, "conductance_per_fOhm_m2": 0.5076, "perfect_crystal's_ballistic_conductance_per_fOhm_m2": 1.14, "percent_of_channels_reflected": 55.7, "program's_estimate_of_the_k_sum's_error_in_the_conductance_percent": 0.7}}, "clean_boundary's_specific_resistance_fOhm_m2": {"r²SCAN": 0.767, "PBEsol": 0.738, "LAK": 0.802}, "added_resistance_fOhm_m2": {"r²SCAN": 0.266, "PBEsol": 0.242, "LAK": 0.295}, "added_as_percent_of_the_clean": {"r²SCAN": 35, "PBEsol": 33, "LAK": 37}, "agreement": "All 3 methods with a value have it raise the resistance, by 33% to 37%.", "in_r²SCAN": {"guest's_neighbours_within_1.25_times_its_shortest_bonds_A": {"Mo": [2.52, 2.58, 2.65, 2.69, 2.7, 2.71, 2.73, 2.75, 2.9, 2.97, 2.99]}, "widening_over_the_clean_boundary_A": -0.11, "grains'_slide_from_the_start_A": 0.35, "largest_change_in_a_distance_under_3.5_A_from_the_start_A": 0.28, "guest's_Bader_charge_e": -0.38}, "notes_on_the_results": {"doubts": ["In r²SCAN and PBEsol and LAK this cell or the clean one lacks the second, refined self-consistent run, so their difference is less sure.", "In the transmission's longer slab r²SCAN leaves a force of 0.12 eV/Å on a relaxed atom."]}}, {"guests_per_nm2": 5.38, "guests'_spacing_along_their_rows_and_between_those_A": [2.7, 6.8], "doubts": ["Some of these results are doubtful; see the notes after them."], "results": {"r²SCAN": {"specific_resistance_fOhm_m2": 1.18, "conductance_per_fOhm_m2": 0.4959, "perfect_crystal's_ballistic_conductance_per_fOhm_m2": 1.19, "percent_of_channels_reflected": 58.4, "program's_estimate_of_the_k_sum's_error_in_the_conductance_percent": 0.8}, "PBEsol": {"specific_resistance_fOhm_m2": 1.12, "conductance_per_fOhm_m2": 0.5189, "perfect_crystal's_ballistic_conductance_per_fOhm_m2": 1.23, "percent_of_channels_reflected": 57.9, "program's_estimate_of_the_k_sum's_error_in_the_conductance_percent": 0.8}, "LAK": {"specific_resistance_fOhm_m2": 1.26, "conductance_per_fOhm_m2": 0.4696, "perfect_crystal's_ballistic_conductance_per_fOhm_m2": 1.15, "percent_of_channels_reflected": 59.1, "program's_estimate_of_the_k_sum's_error_in_the_conductance_percent": 0.8}}, "clean_boundary's_specific_resistance_fOhm_m2": {"r²SCAN": 0.767, "PBEsol": 0.738, "LAK": 0.802}, "added_resistance_fOhm_m2": {"r²SCAN": 0.41, "PBEsol": 0.378, "LAK": 0.456}, "added_as_percent_of_the_clean": {"r²SCAN": 53, "PBEsol": 51, "LAK": 57}, "agreement": "All 3 methods with a value have it raise the resistance, by 51% to 57%.", "in_r²SCAN": {"guest's_neighbours_within_1.25_times_its_shortest_bonds_A": {"Mo": [2.49, 2.54, 2.61, 2.65, 2.65, 2.74, 2.92, 2.96, 3.02], "Zn": [2.73, 2.73]}, "widening_over_the_clean_boundary_A": -0.19, "grains'_slide_from_the_start_A": 0.33, "largest_change_in_a_distance_under_3.5_A_from_the_start_A": 0.23, "guest's_Bader_charge_e": -0.36}, "notes_on_the_results": {"doubts": ["In r²SCAN and PBEsol and LAK this cell or the clean one lacks the second, refined self-consistent run, so their difference is less sure.", "In the transmission's longer slab r²SCAN leaves a force of 0.11 eV/Å on a relaxed atom."]}}], "the_boundary": {"about": "In r²SCAN, for the clean boundary in the periodic bicrystal. A bond joins atoms within 3.8 Å. An atom is disturbed if its neighbours lie, as a root mean square, over a tenth of the shortest bond from their places in either grain.", "lattice_constants_A": [3.151, 3.151, 3.151], "energy_J_m2": 1.988, "excess_volume_A3_per_A2": 0.24, "repeat's_area_A2": 18.6, "the_boundary's_plane_is": "no mirror or glide plane", "disturbed_atoms_per_nm2": 32.3, "net_bonds_missing_per_nm2": 10.8, "shortest_distances_A": {"bicrystal": {"Mo–Mo": 2.5}, "bulk": {"Mo–Mo": 2.73}}}, "structure_at_5.38_guests_per_nm2": {"guest's_place_among_the_atoms_between_counted_from_0": 11, "repeat_in_the_plane_A": [[2.7287, 0.0, 0.0], [-0.9096, 6.8065, 0.0]], "lower_crystal": {"fills_the_heights_below_A": 3.265, "vectors_A": [[2.7287, 0.0, 0.0], [-0.9096, 6.8065, 0.0], [-0.9096, 2.4309, 0.8421]], "atoms_A": [["Mo", -0.009, 4.554, 6.212]]}, "atoms_between_A": [["Mo", 1.813, 4.06, 3.688], ["Mo", 0.893, 6.492, 4.52], ["Mo", 0.894, 2.111, 5.369], ["Mo", -0.015, 4.541, 6.202], ["Mo", -0.007, 0.171, 7.054], ["Mo", 1.805, 2.611, 7.915], ["Mo", 0.909, 5.028, 8.721], ["Mo", 0.899, 0.668, 9.553], ["Mo", -0.031, 3.082, 10.494], ["Mo", 1.779, 5.475, 11.139], ["Mo", 1.843, 1.167, 12.075], ["Zn", 0.217, 5.824, 13.367], ["Mo", 1.192, 3.364, 13.481], ["Mo", 2.212, 1.018, 14.716], ["Mo", -0.679, 5.289, 15.627], ["Mo", 0.272, 2.899, 16.318], ["Mo", 1.202, 0.478, 17.234], ["Mo", 1.193, 4.837, 18.07], ["Mo", 2.096, 2.411, 18.878], ["Mo", -0.63, 6.782, 19.742], ["Mo", 0.28, 4.348, 20.586], ["Mo", 1.189, 1.922, 21.426], ["Mo", 1.197, 6.296, 22.262]], "upper_crystal": {"fills_the_heights_above_A": 22.684, "vectors_A": [[-2.7287, 0.0, 0.0], [0.9096, -6.8065, 0.0], [0.9096, -2.4309, 0.8421]], "atoms_A": [["Mo", 2.106, 2.411, 18.895]]}}, "run_times": ["r²SCAN relaxation between two leads, in our DFT code, 2 runs (39 atoms): 66 to 91 s each on 16 vCPUs (AMD EPYC, AMD EPYC 9755).", "r²SCAN relaxation of a bicrystal and its third vector, in our DFT code, 2 runs (150 atoms): 181 to 333 s each on 32 vCPUs (AMD EPYC, Intel Xeon).", "r²SCAN relaxation between two leads, in our DFT code, 2 runs (78 to 195 atoms): 14 to 27 s each on one H100.", "r²SCAN transmission in our DFT code, 2 runs (118 to 295 atoms): 122 to 486 s each on one H100.", "PBEsol transmission in our DFT code, 2 runs (118 to 295 atoms): 111 to 455 s each on one H100.", "LAK transmission in our DFT code, 2 runs (118 to 295 atoms): 155 to 737 s each on one H100.", "r²SCAN transmission in our DFT code, 2 runs (59 atoms): 1,775 to 2,226 s each on 16 vCPUs (Intel Xeon, Intel Xeon 6975P-C).", "PBEsol transmission in our DFT code, 2 runs (59 atoms): 1,173 to 1,383 s each on 16 vCPUs (AMD EPYC 9755, Intel Xeon).", "LAK transmission in our DFT code, 2 runs (59 atoms): 2,527 to 2,984 s each on 16 vCPUs (AMD EPYC 9755).", "r²SCAN relaxation of a bicrystal and its third vector, in our DFT code, 4 runs (30 to 60 atoms): 48 to 234 s each on 16 vCPUs (AMD EPYC, Intel Xeon)."]}